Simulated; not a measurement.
{"formula": "CsYTe3O8", "space_group": "R-3", "property": "an insulator's quasiparticle gap, with spin–orbit coupling", "method": {"name": "G₀W₀ with spin–orbit coupling, starting from the crystal as relaxed in r²SCAN", "program": "dft", "run_in": "G₀W₀ with spin–orbit coupling", "as_run": ["G₀W₀ from r²SCAN, by the DFT code, on the structure that r²SCAN relaxed in the DFT code, with the screening's full dependence on frequency and without phonons. Each band edge is then moved as spin–orbit coupling moves it in r²SCAN."], "by_quantity": ["band gap, least direct gap: G₀W₀ from r²SCAN, plus r²SCAN's shift by spin–orbit coupling"], "in_general": "One step of many-body perturbation theory corrects the band edges, usually r²SCAN's. With elements beyond Ni, each then moves as spin–orbit coupling moves it in r²SCAN. Excitons and phonons are left out. On 23 heavy-atom crystals it missed measured gaps by 0.2 eV on average and 0.9 at worst, mostly too wide. Beyond those, CsF's was 0.8 too narrow. Copper's filled d levels make gaps about 1 eV too narrow, probably partly because our basis is incomplete. The DFT code calculates the quasiparticle levels, and r²SCAN's with and without the coupling. Our own scripts extrapolate the first in plane waves and k-points, interpolate them onto the crystal's denser bands, and add the coupling's effect.", "caveats": ["No parameter was fitted to measurement, but r²SCAN is G₀W₀'s usual start here because it came nearest to measured gaps in tests, which may have included this crystal."]}, "notes": ["G₀W₀ from r²SCAN, by the DFT code, on the structure that r²SCAN relaxed in the DFT code, with the screening's full dependence on frequency and without phonons. Each band edge is then moved as spin–orbit coupling moves it in r²SCAN."], "caution": "Some of these results are doubtful; see the notes after them.", "values": {"band_gap_by_G₀W₀_plus_r²SCAN's_shift_by_spin–orbit_coupling_in_eV": 5.32, "least_direct_gap_by_G₀W₀_plus_r²SCAN's_shift_by_spin–orbit_coupling_in_eV": 5.36, "excess_of_the_least_direct_gap_over_the_band_gap_by_G₀W₀_plus_r²SCAN's_shift_by_spin–orbit_coupling_in_eV": 0.04}, "structure": {"cell": {"a": 7.341, "c": 29.149}, "sites": [["Cs", "6c", 0, 0, 0.1422], ["Y", "3a", 0, 0, 0], ["Y", "3b", 0, 0, 0.5], ["Te", "18f", 0.0011, 0.4972, 0.9402], ["O", "6c", 0, 0, 0.261], ["O", "6c", 0, 0, 0.383], ["O", "18f", 0.0062, 0.2486, 0.9515], ["O", "18f", 0.0413, 0.5244, 0.1227]], "relaxed_in": "r²SCAN", "starting_structure": "a measured one from the Crystallography Open Database"}, "notes_on_the_results": {"notes": ["Band gap in G₀W₀, with spin–orbit coupling: 5.32 eV, indirect, from the zone-boundary point k = (0, 0.5, 1) to Γ. The least direct gap is 5.36 eV, at a point near k = (0.48, −0.19, 0.17). Other k-points, in another valley or along a flat band, lie so near an edge in energy that whether the gap is direct is too close to tell. Taken at face value, the valence band is 0.01 eV lower at a point near k = (0.48, −0.19, 0.17) than at the zone-boundary point k = (0, 0.5, 1), and the conduction band is 0.01 eV higher at a point near k = (0.65, −0.29, 0.49) than at Γ. Here k is in the reciprocal axes of the conventional cell. Without the coupling the band gap is 5.35 eV. The steps and the error that follow are of that gap.", "In r²SCAN, G₀W₀'s two edge states lie 3.86 eV apart. With bare exact exchange in place of r²SCAN's exchange and correlation they would lie 11.6 eV apart, so screening takes back 6.3 eV. The quasiparticles' weights Z are 0.77 at the top and 0.81 at the bottom.", "Convergence: 16 k-points, with the screening and the empty bands cut off at 100 eV, give an unconverged 5.04 eV. Extrapolating the mesh, from 8 and 16 points, changes that by −0.04 eV. Extrapolating the basis, by runs with harder PAW files and cutoffs of up to 260 eV on a coarser mesh, and by a remainder that is fitted to higher cutoffs in small cells, changes it by +0.34 eV. An edge lies between the mesh's points, where the correction is interpolated. The numerical error is about ±0.08 eV, mostly from the basis."], "on_the_method": {"caveats": ["An edge lies between the mesh's points, where the correction is interpolated. The numerical error is about ±0.08 eV, mostly from the basis."], "uncertainty_of_the_calculation": {"band gap": "0.08 eV"}}}, "run_times": {"this_calculation": ["G₀W₀@r²SCAN quasiparticle energies with their ground state, 4 runs (26 atoms): from 18 s (2×2×2 k-mesh, 1,146 bands, 100 eV screening cutoff) to 53 s (4 k-points, 2,298 bands, 165 eV screening cutoff) on 16 vCPUs (AMD EPYC), summing to 2.0 min.", "G₀W₀@r²SCAN quasiparticle energies with their ground state (26 atoms, 4 k-points, 1,146 bands, 100 eV screening cutoff): 18 s on 4 vCPUs (AMD EPYC).", "G₀W₀@r²SCAN quasiparticle energies with their ground state (26 atoms, 4 k-points, 4,433 bands, 260 eV screening cutoff): 75 s on 60 vCPUs (AMD EPYC).", "r²SCAN single point with band energies, 2 runs (26 atoms, 25 k-points): 6 s (bands at 2 k-points) and 7 s (bands at 4 k-points) on 4 vCPUs (AMD EPYC).", "r²SCAN+SOC single point with band energies (26 atoms, 25 k-points, with a search for the band edges over many further k-points): 28 s on 16 vCPUs (AMD EPYC).", "Together these used 1.9 vCPU-hours."]}}